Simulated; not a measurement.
{"formula": "HfZrGa2", "space_group": "Amm2", "property": "Bader charges", "method": {"name": "r²SCAN, with Bader's analysis of the density", "program": "our DFT code", "known_error": "In our tests on over 100 crystals, our DFT code's and VASP's mean charges of an element differed by 0.01 e in the median, and by about 0.3 e at most, in perchlorates, where our DFT code's match a calculation with all the electrons."}, "notes": ["A Bader charge is not an oxidation state: in a salt it's usually smaller, and in an alloy it also counts how the atoms share the space.", "Our own script averages the atoms' charges, and gives any maximum of the density on a bond between two like atoms of a non-metal or metalloid to those atoms.", "Electrons between the atoms, as in an electride, count as an atom's unless the density has a maximum there.", "The values leave out spin–orbit coupling."], "values": {"mean_charges_e": {"Hf": 1.34, "Zr": 1.38, "Ga": -1.36}, "mean_basin_volumes_Å3": {"Hf": 16.6, "Zr": 16.0, "Ga": 21.4}}, "structure": {"cell": {"a": 3.797, "b": 3.918, "c": 10.134}, "sites": [["Hf", "2a", 0, 0, 0], ["Zr", "2b", 0.5, 0, 0.286], ["Ga", "2a", 0, 0, 0.7243], ["Ga", "2b", 0.5, 0, 0.5617]], "relaxed_in": "r²SCAN", "starting_structure": "a calculated one from the Alexandria database"}, "ground_state": {"method": "r²SCAN", "program": "our DFT code", "energy_above_hull_meV_per_atom": 1, "magnetic_order": "none"}, "run_times": {"this_property": ["Our DFT code, r²SCAN single point with Bader charges (4 atoms, 2,880 k-points): 42 s on 4 vCPUs (AMD EPYC)."]}}